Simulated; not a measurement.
{"formula": "La2PdPt3As4", "space_group": "P-4m2", "property": "plasma frequency and Fermi velocity", "method": {"name": "r²SCAN", "program": "The DFT code and BoltzTraP2 26.3.1", "known_error": "In our tests on 28 metals, its plasma frequencies missed the measured ones by 13% in the median and were mostly too high, most of all in the magnets Fe and FeSn, at 1.7 and 2.6 times the measured."}, "notes": ["BoltzTraP2 interpolated the bands from 1680 irreducible k-points. The sums over the Fermi surface are at 300 K, without spin–orbit coupling. The plasma frequency is Drude's, unscreened. All electrons are taken to have one mean free path λ, which isn't calculated. Correlations that make electrons heavier are left out."], "values": {"plasma_frequency_eV": 3.82, "rms_fermi_velocity_1e5_m_per_s": 6.64, "resistivity_times_mean_free_path_1e-16_ohm_m2": 23.1, "lowest_plasma_frequency_eV": 2.62, "highest_plasma_frequency_eV": 4.3, "resistivity_times_mean_free_path_along_best_axis_1e-16_ohm_m2": 18.0, "resistivity_times_mean_free_path_along_worst_axis_1e-16_ohm_m2": 52.9}, "structure": {"cell": {"a": 4.489, "c": 9.818}, "sites": [["La", "2g", 0, 0.5, 0.2485], ["Pd", "1a", 0, 0, 0], ["Pt", "1b", 0.5, 0.5, 0], ["Pt", "2g", 0, 0.5, 0.6159], ["As", "1c", 0.5, 0.5, 0.5], ["As", "1d", 0, 0, 0.5], ["As", "2g", 0, 0.5, 0.8694]], "relaxed_in": "r²SCAN", "starting_structure": "a calculated one from the Alexandria database"}, "ground_state": {"method": "r²SCAN", "program": "dft", "energy_above_hull_meV_per_atom": 39, "magnetic_order": "none"}, "notes_on_the_results": {"notes": ["The plasma frequency is 4.30 eV in the ab plane and 2.62 along c, with a root mean square of 3.82. On their own k-mesh, these sums have 0.25 states per eV and atom at the Fermi level.", "The resistivity times λ is 18.0 × 10⁻¹⁶ Ω m² in the ab plane and 52.9 along c, with a harmonic mean of 23.1."]}, "run_times": {"this_property": ["r²SCAN single point with band energies (10 atoms, 216 k-points, bands at 50 k-points): 27 s on 4 vCPUs (AMD EPYC).", "r²SCAN single point with band energies, 9 runs (10 atoms, 216 k-points): from 15 s (bands at 115 k-points) to 44 s (bands at 840 k-points) on 16 vCPUs (AMD EPYC), summing to 4.8 min.", "BoltzTraP2, band interpolation and Boltzmann transport, 5 runs (10 atoms, 5 bands): from 4 s (50 irreducible k-points) to 24 s (1,680 irreducible k-points) on 4 vCPUs (AMD EPYC), summing to 47 s.", "Together these used 81 vCPU-minutes."]}}